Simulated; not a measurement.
{"formula": "SrThCu2Si2", "space_group": "P-3m1", "property": "band gap", "method": {"name": "HSE06, without phonons or spin–orbit coupling", "program": "dft", "known_error": "In our tests HSE06 closed several narrow gaps, of up to 0.3 eV, and an optical one of 0.75 eV. A zero can also be false where the real crystal has a lower symmetry."}, "values": {"band_gap_eV": 0.0, "band_gap_with_spin_orbit_eV": null}, "structure": {"cell": {"a": 4.204, "c": 8.398}, "sites": [["Sr", "1a", 0, 0, 0], ["Th", "1b", 0, 0, 0.5], ["Cu", "2d", "1/3", "2/3", 0.269], ["Si", "2d", "1/3", "2/3", 0.7283]], "relaxed_in": "r²SCAN", "starting_structure": "a calculated one from the Alexandria database"}, "ground_state": {"method": "r²SCAN", "program": "dft", "energy_above_hull_meV_per_atom": 0, "band_gap_eV": 0.0, "band_gap_with_spin_orbit_eV": 0.0, "magnetic_order": "none"}, "notes_on_the_results": {"notes": ["HSE06 with spin–orbit coupling wasn't run, since so plain a metal would have no gap with it either."]}, "run_times": {"this_property": ["HSE06 single point with band energies (6 atoms, 196 k-points, bands at 2 k-points): 43 s on 16 vCPUs (Intel Xeon)."]}}